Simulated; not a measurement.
{"formula": "Li4RhOsO6", "space_group": "C2", "property": "orbital make-up of the electronic states", "method": {"name": "r²SCAN, with Löwdin's projections of the states", "program": "our DFT code", "known_error": "In our tests on 61 crystals, our DFT code and VASP agreed within 0.05 eV on a centre and 1 point on a share nine times in ten, but another choice of orbitals often changes a share by 10 to 60% of itself, and typically moves a centre by 0.1 eV, or by 0.3 for an early metal's d and 0.7 for a metal's p."}, "notes": ["Our DFT code projects the states on free atoms' orbitals, made orthogonal by Löwdin's method, and our own script averages over energy, so counts and shares are approximate.", "A shell's centre is the mean energy of the middle 80% of its filled states, over all its element's atoms, and its marks are the means around their 10% and 90% points. Its count includes its share of the bonds, so a formally empty shell has one too.", "What a shell has below the lowest energy that is counted, as in the 2s bands of N, O and F, is left out, so its count can be short.", "Energies are from the valence-band top, and states are counted down to −12 eV. A shell may have gaps between its marks, so its centre is a mean and needn't be a level. Weight in a distant band can pull a mark far out, and the centre too.", "The shares of the highest filled and the lowest empty state are means over any states that are degenerate with them. Those within 0.3 eV can differ, since a flatter band nearby can outweigh that state.", "The rest of the states lies in shells that aren't named, such as most elements' outer s, or in no orbital, as between the atoms. Most metals' empty p shells aren't projected on, so their neighbours' counts and shares take in part of that weight.", "These states are calculated without spin–orbit coupling, which would split Os 5d.", "The remaining notes are on the crystal's structure and ground state.", "With spin–orbit coupling a gap in r²SCAN is usually too narrow, so it needn't be nearer the real one than the gap without.", "The magnetic orders were compared without spin–orbit coupling, which is strong on Os, and can change which is lowest.", "r²SCAN can choose the wrong magnetic order, or give one to a crystal that really has none."], "caution": "The crystal's structure or ground state is in some doubt; see the notes after the results.", "structure": {"cell": {"a": 5.108, "b": 8.832, "c": 5.101, "beta": 109.56}, "sites": [["Li", "2a", 0, 0, 0], ["Li", "2a", 0, 0.3203, 0], ["Li", "2a", 0, 0.6681, 0], ["Li", "2b", 0, 0.1622, 0.5], ["Rh", "2b", 0, 0.8292, 0.5], ["Os", "2b", 0, 0.496, 0.5], ["O", "4c", 0.2337, 0.6568, 0.7377], ["O", "4c", 0.2407, 0.4925, 0.2669], ["O", "4c", 0.2431, 0.3385, 0.7355]], "relaxed_in": "r²SCAN", "starting_structure": "a calculated one from the Open Quantum Materials Database"}, "values": {"filled_shells": {"Rh 4d": {"electrons_per_atom": 7.3, "centre_eV": -2.49, "lower_mark_eV": -6.2, "upper_mark_eV": -0.3}, "Os 5d": {"electrons_per_atom": 5.3, "centre_eV": -4.54, "lower_mark_eV": -7.0, "upper_mark_eV": -0.3}, "O 2p": {"electrons_per_atom": 5.0, "centre_eV": -4.09, "lower_mark_eV": -6.5, "upper_mark_eV": -1.5}}, "shares_within_0.3_eV_of_the_valence_band_top_percent": {"O 2p": 38, "Rh 4d": 35, "Os 5d": 24, "the rest": 2}, "shares_within_0.3_eV_of_the_conduction_band_bottom_percent": {"Os 5d": 63, "O 2p": 27, "Rh 4d": 7, "the rest": 3}, "shares_of_the_highest_filled_state_percent": {"O 2p": 40, "Rh 4d": 33, "Os 5d": 25, "the rest": 2}, "shares_of_the_lowest_empty_state_percent": {"Os 5d": 65, "O 2p": 23, "Rh 4d": 8, "the rest": 4}}, "ground_state": {"method": "r²SCAN", "program": "our DFT code", "energy_above_hull_meV_per_atom": 0, "magnetic_order": "antiferromagnetic"}, "notes_on_the_results": {"notes": ["The remaining notes are on the crystal's structure and ground state.", "Without a U, the gap in r²SCAN of a compound with moments on an open d shell can be several times too narrow."]}, "run_times": {"this_property": ["Our DFT code, r²SCAN single point with density of states (24 atoms, 108 k-points, 1,014-point k-mesh for the density of states, spin-polarised): 49 s on 16 vCPUs (AMD EPYC)."]}}